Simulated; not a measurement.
{"formula": "Ba2Pd2Cu", "space_group": "Immm", "property": "orbital make-up of the electronic states", "method": {"name": "r²SCAN, with Löwdin's projections of the states", "program": "our DFT code", "known_error": "In our tests on 61 crystals, our DFT code and VASP agreed within 0.05 eV on a centre and 1 point on a share nine times in ten, but another choice of orbitals often changes a share by 10 to 60% of itself, and typically moves a centre by 0.1 eV, or by 0.3 for an early metal's d and 0.7 for a metal's p."}, "notes": ["Our DFT code projects the states on free atoms' orbitals, made orthogonal by Löwdin's method, and our own script averages over energy, so counts and shares are approximate.", "A shell's centre is the mean energy of the middle 80% of its filled states, over all its element's atoms, and its marks are the means around their 10% and 90% points. Its count includes its share of the bonds, so a formally empty shell has one too.", "Energies are from the Fermi level, and states are counted down to −12 eV, or −17 for Ba 5p. A shell may have gaps between its marks, so its centre is a mean and needn't be a level. Weight in a distant band can pull a mark far out, and the centre too.", "Densities of states are of both spins, and are converged to about 5%, except beside narrow peaks and in dips. Those at the Fermi level are averaged over about 0.1 eV, so beside a steep edge they take in its tail.", "The rest of the states lies in shells that aren't named, such as most elements' outer s, or in no orbital, as between the atoms. Most metals' empty p shells aren't projected on, so their neighbours' counts and shares take in part of that weight.", "The empty d shell of Ba is projected on for the shares, and not for the counts.", "The d shell of Ba is wide enough to take in part of the neighbours' states, so its weight at the Fermi level can be too high.", "These states are calculated without spin–orbit coupling, which would split Ba 5p."], "values": {"filled_shells": {"Ba 5p": {"electrons_per_atom": 6.0, "centre_eV": -14.12, "lower_mark_eV": -14.6, "upper_mark_eV": -13.7}, "Pd 4d": {"electrons_per_atom": 9.6, "centre_eV": -2.88, "lower_mark_eV": -3.8, "upper_mark_eV": -1.8}, "Cu 3d": {"electrons_per_atom": 9.8, "centre_eV": -2.6, "lower_mark_eV": -3.5, "upper_mark_eV": -1.8}}, "states_at_the_fermi_level_per_eV_per_atom": 0.38, "mean_states_per_eV_per_atom_in_ranges_from_the_fermi_level": {"−1.5 to 0 eV": 0.41, "−0.3 to 0 eV": 0.33, "0 to 0.3 eV": 0.5, "0 to 1.5 eV": 0.71}, "shares_at_the_fermi_level_percent": {"Ba 5d": 46, "Pd 4d": 12, "Cu 3d": 4, "the rest": 38}, "states_at_the_fermi_level_per_eV_per_atom_of_its_element": {"Ba 5d": 0.44, "Pd 4d": 0.12, "Cu 3d": 0.069}}, "structure": {"cell": {"a": 4.622, "b": 5.749, "c": 9.61}, "sites": [["Ba", "4i", 0, 0, 0.3093], ["Pd", "4g", 0, 0.238, 0], ["Cu", "2b", 0, 0.5, 0.5]], "relaxed_in": "r²SCAN", "starting_structure": "a calculated one from the Alexandria database"}, "ground_state": {"method": "r²SCAN", "program": "our DFT code", "energy_above_hull_meV_per_atom": 51, "magnetic_order": "none"}, "notes_on_the_results": {"notes": ["Within 1.5 eV of the Fermi level the density of states, per eV and atom and averaged over about 0.1 eV, is highest (0.91) at the upper end of that range. Within 1.5 eV of the Fermi level it is lowest (0.29) at −0.40 eV."]}, "run_times": {"this_property": ["Our DFT code, r²SCAN single point with density of states, 2 runs (5 atoms, 9×9×9 k-mesh, 16×16×16 k-mesh for the density of states): 19 to 25 s each on 16 vCPUs (AMD EPYC).", "Of these, the runs added for the analysis of the shells (methods run: r²SCAN) used 5.1 vCPU-minutes.", "Of these, the runs added for the analysis of the Fermi level (methods run: r²SCAN) used 6.7 vCPU-minutes.", "A calculation may also rest on runs that weren't added for it."]}}